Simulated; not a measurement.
{"material": "monolayer GeS on Nb₂CS₂", "family": "contacts to monolayer semiconductors", "design": {"channel": "GeS", "contact": "Nb2CS2", "face": null}, "system": "monolayer GeS on Nb₂CS₂", "channel": "GeS", "contact": "Nb₂CS₂", "contact_structure": "sulfur-ended MXene", "contact_face": "(0001)", "method": "One unstrained sheet on a slab of the contact, relaxed in r²SCAN+rVV10 by our DFT code, with 0.1 eV of Gaussian smearing, from a structure that the learned potential PET-MAD had chosen and relaxed. The free sheet's HSE06 band edges, with spin–orbit shifts from r²SCAN in VASP, are placed by the electrostatic potential at the sheet's innermost atoms. The values are the cells' weighted mean.", "check_against_measurements": {"summary": "Against published spectra of 18 monolayers on clean conductors (such as those of Bruix et al.), hole barriers were 0.20 eV off (root mean square, and 0.64 at worst), and the change from one channel to another 0.13 eV off, while three monolayer transistors' electron barriers (Xing et al. and Liu et al.) were 0.16 to 0.63 eV under the calculated ones. The change from one contact to another is much less sure: in those spectra it was 0.23 eV off, no better than predicting no change (0.20), and in devices, mostly of thicker flakes that were calculated as one sheet, it was 0.34 eV off against 0.42, a gain that rests on one laboratory's series, with only 5 of 14 large calculated changes measured at half their size or more. One more measured contact gave no result, as its relaxation didn't settle. A later comparison, with one spectrum each of MoSSe, WSSe, PtTe₂, phosphorene, arsenene and PbI₂ (such as that of Sakano et al.), was worse: their hole barriers were 0.38 eV off (0.73 for phosphorene), and a change of channel 0.41 eV, against 0.73 for predicting none. Beyond those, only the dichalcogenides of Mo and W, PtSe₂, InSe and GaSe were compared. The other properties, the metallic compounds and most of the other contacts weren't.", "properties": {"electron barrier": {"bar": "missed, with an error of 0.23 eV in a change of contact in spectra, against 0.20 for predicting no change, though it met the bar in devices and, over all the spectra, for a change of channel", "least_change_taken_as_resolved": "0.45 eV"}, "hole barrier": {"bar": "missed, with an error of 0.23 eV in a change of contact in spectra, against 0.20 for predicting no change, though it met the bar in devices and, over all the spectra, for a change of channel", "least_change_taken_as_resolved": "0.45 eV"}}, "failed": {"a barrier's change between two contacts, against spectra": "an error in a change of 0.23 eV, against a bar of 0.40 and 0.20 for predicting no change, though it beat that against devices"}}, "limits": "This is an ideal, clean and static contact to an undoped sheet, unlike a metal that is evaporated straight onto one. The free sheet's edges are moved rigidly, which leaves out the contact's screening of the gap and the mixing of their states. Barriers read from transistors can be far lower. Only pure Fe, Co and Ni have spin, and no charge density wave is looked for, though a contact's free top layer can relax into one. The sheet can shift one thin slab's work function by up to about 0.3 eV.", "definitions": "The electron barrier is the sheet's conduction edge less the Fermi level, and the hole barrier the Fermi level less its valence edge. The spacing is between the two facing planes of atoms. The work of separation parts the two without letting either relax.", "free_sheet": {"structure": "puckered", "lattice_A": [3.532, 4.607], "ionisation_energy_eV": 5.555, "electron_affinity_eV": 3.155}, "values": {"electron_barrier_eV": 2.129, "hole_barrier_eV": 0.271, "work_function_of_slab_underside_eV": 5.782, "vacuum_level_change_on_adding_sheet_eV": -0.457, "rigid_work_of_separation_J_per_m2": 0.333, "spacing_between_outer_planes_A": 3.111}, "cells": [{"contact_thickness": "2 layers", "contact_strains": [0.0227, -0.0235], "area_A2": 65.09, "weight": 1, "values": {"electron_barrier_eV": 2.129, "hole_barrier_eV": 0.271, "work_function_of_slab_underside_eV": 5.782, "vacuum_level_change_on_adding_sheet_eV": -0.457, "rigid_work_of_separation_J_per_m2": 0.333, "spacing_between_outer_planes_A": 3.111}, "largest_force_eV_per_A": 0.028, "structure_from_learned_potential": {"cell_A": [[3.532, 4.607, 0.0], [-10.597, 4.607, 0.0], [0.0, 0.0, 34.441]], "symbols": ["Ge", "Ge", "S", "S", "Ge", "Ge", "S", "S", "Ge", "Ge", "S", "S", "Ge", "Ge", "S", "S", "S", "S", "S", "S", "S", "S", "S", "Nb", "Nb", "Nb", "Nb", "Nb", "Nb", "Nb", "C", "C", "C", "C", "C", "C", "C", "Nb", "Nb", "Nb", "Nb", "Nb", "Nb", "Nb", "S", "S", "S", "S", "S", "S", "S", "S", "S", "S", "S", "S", "S", "S", "Nb", "Nb", "Nb", "Nb", "Nb", "Nb", "Nb", "C", "C", "C", "C", "C", "C", "C", "Nb", "Nb", "Nb", "Nb", "Nb", "Nb", "Nb", "S", "S", "S", "S", "S", "S", "S"], "positions_A": [[-4.952, 8.687, 24.776], [-3.209, 11.03, 27.425], [-4.952, 9.391, 27.102], [-3.184, 11.679, 25.105], [-1.415, 8.735, 24.866], [0.358, 11.041, 27.437], [-1.419, 9.431, 27.186], [0.36, 11.701, 25.121], [2.087, 4.055, 24.784], [3.864, 6.371, 27.427], [2.096, 4.765, 27.104], [3.861, 7.034, 25.125], [2.122, 8.68, 24.822], [3.884, 10.999, 27.441], [2.11, 9.405, 27.133], [3.863, 11.704, 25.139], [0.56, 3.339, 21.56], [0.059, 0.047, 21.563], [-1.965, 5.315, 21.553], [-2.462, 2.022, 21.558], [-4.492, 7.283, 21.563], [-4.992, 3.986, 21.554], [-7.516, 5.969, 21.56], [1.724, 4.858, 19.939], [-9.381, 6.172, 19.938], [-4.333, 2.221, 19.934], [-1.307, 3.543, 19.936], [-6.863, 4.199, 19.938], [-3.831, 5.517, 19.938], [-6.357, 7.488, 19.939], [-0.139, 5.07, 18.748], [-0.645, 1.78, 18.75], [-2.665, 7.046, 18.75], [-3.169, 3.756, 18.75], [-8.722, 4.412, 18.75], [-5.693, 5.728, 18.751], [-8.216, 7.703, 18.75], [0.523, 3.308, 17.566], [0.018, 0.017, 17.566], [-2.001, 5.282, 17.565], [-2.504, 1.992, 17.565], [-4.525, 7.256, 17.567], [-5.029, 3.965, 17.567], [-7.552, 5.94, 17.566], [1.682, 4.826, 15.945], [-9.42, 6.142, 15.945], [-4.374, 2.194, 15.945], [-1.346, 3.51, 15.945], [-6.897, 4.168, 15.945], [-3.869, 5.484, 15.945], [-6.392, 7.458, 15.945], [0.505, 3.29, 12.624], [0.0, 0.0, 12.624], [-2.019, 5.265, 12.624], [-2.523, 1.974, 12.624], [-4.542, 7.239, 12.624], [-5.046, 3.949, 12.624], [-7.57, 5.923, 12.624], [1.682, 4.826, 11.001], [-9.42, 6.142, 11.001], [-4.374, 2.194, 11.001], [-1.346, 3.51, 11.001], [-6.897, 4.168, 11.001], [-3.869, 5.484, 11.001], [-6.392, 7.458, 11.001], [-0.168, 5.045, 9.809], [-0.673, 1.755, 9.809], [-2.691, 7.02, 9.809], [-3.196, 3.729, 9.809], [-8.747, 4.387, 9.809], [-5.719, 5.704, 9.809], [-8.242, 7.678, 9.809], [0.505, 3.29, 8.626], [0.0, 0.0, 8.626], [-2.019, 5.265, 8.626], [-2.523, 1.974, 8.626], [-4.542, 7.239, 8.626], [-5.046, 3.949, 8.626], [-7.57, 5.923, 8.626], [1.682, 4.826, 7.0], [-9.42, 6.142, 7.0], [-4.374, 2.194, 7.0], [-1.346, 3.51, 7.0], [-6.897, 4.168, 7.0], [-3.869, 5.484, 7.0], [-6.392, 7.458, 7.0]]}, "structure_after_dft": {"cell_A": [[3.532, 4.607, 0.0], [-10.597, 4.607, 0.0], [0.0, 0.0, 34.441]], "symbols": ["Ge", "Ge", "S", "S", "Ge", "Ge", "S", "S", "Ge", "Ge", "S", "S", "Ge", "Ge", "S", "S", "S", "S", "S", "S", "S", "S", "S", "Nb", "Nb", "Nb", "Nb", "Nb", "Nb", "Nb", "C", "C", "C", "C", "C", "C", "C", "Nb", "Nb", "Nb", "Nb", "Nb", "Nb", "Nb", "S", "S", "S", "S", "S", "S", "S", "S", "S", "S", "S", "S", "S", "S", "Nb", "Nb", "Nb", "Nb", "Nb", "Nb", "Nb", "C", "C", "C", "C", "C", "C", "C", "Nb", "Nb", "Nb", "Nb", "Nb", "Nb", "Nb", "S", "S", "S", "S", "S", "S", "S"], "positions_A": [[-4.948, 8.698, 24.546], [-3.206, 11.037, 27.182], [-4.939, 9.394, 26.874], [-3.183, 11.694, 24.856], [-1.406, 8.755, 24.658], [0.372, 11.041, 27.19], [-1.415, 9.446, 26.975], [0.372, 11.717, 24.871], [2.079, 4.062, 24.567], [3.869, 6.359, 27.195], [2.095, 4.76, 26.887], [3.867, 7.024, 24.892], [2.122, 8.66, 24.596], [3.879, 10.984, 27.211], [2.108, 9.395, 26.901], [3.858, 11.704, 24.913], [0.551, 3.341, 21.479], [0.047, 0.045, 21.486], [-1.976, 5.312, 21.478], [-2.472, 2.016, 21.482], [-4.5, 7.278, 21.485], [-5.0, 3.985, 21.468], [-7.526, 5.965, 21.487], [1.709, 4.847, 19.855], [-9.396, 6.161, 19.859], [-4.348, 2.209, 19.853], [-1.325, 3.533, 19.856], [-6.879, 4.186, 19.859], [-3.846, 5.502, 19.854], [-6.37, 7.479, 19.858], [-0.143, 5.067, 18.665], [-0.648, 1.777, 18.666], [-2.67, 7.039, 18.666], [-3.174, 3.75, 18.665], [-8.724, 4.409, 18.667], [-5.698, 5.725, 18.667], [-8.22, 7.698, 18.667], [0.527, 3.314, 17.474], [0.025, 0.023, 17.473], [-1.997, 5.288, 17.471], [-2.501, 1.997, 17.472], [-4.52, 7.262, 17.473], [-5.024, 3.971, 17.472], [-7.549, 5.944, 17.474], [1.682, 4.826, 15.852], [-9.42, 6.142, 15.852], [-4.374, 2.194, 15.852], [-1.346, 3.51, 15.852], [-6.897, 4.168, 15.852], [-3.869, 5.484, 15.852], [-6.392, 7.458, 15.852], [0.505, 3.29, 12.827], [0.0, 0.0, 12.827], [-2.019, 5.265, 12.827], [-2.523, 1.974, 12.827], [-4.542, 7.239, 12.827], [-5.046, 3.949, 12.827], [-7.57, 5.923, 12.827], [1.682, 4.826, 11.204], [-9.42, 6.142, 11.204], [-4.374, 2.194, 11.204], [-1.346, 3.51, 11.204], [-6.897, 4.168, 11.204], [-3.869, 5.484, 11.204], [-6.392, 7.458, 11.204], [-0.168, 5.045, 10.011], [-0.673, 1.755, 10.011], [-2.691, 7.02, 10.011], [-3.196, 3.729, 10.011], [-8.747, 4.387, 10.011], [-5.719, 5.704, 10.011], [-8.242, 7.678, 10.011], [0.505, 3.29, 8.821], [0.0, 0.0, 8.821], [-2.019, 5.265, 8.821], [-2.523, 1.974, 8.821], [-4.542, 7.239, 8.821], [-5.046, 3.949, 8.821], [-7.57, 5.923, 8.821], [1.682, 4.826, 7.196], [-9.42, 6.142, 7.196], [-4.374, 2.194, 7.196], [-1.346, 3.51, 7.196], [-6.897, 4.168, 7.196], [-3.869, 5.484, 7.196], [-6.392, 7.458, 7.196]]}}], "notes_on_the_results": {"notes": ["in the slab's own method the sheet's valence edge lies at −0.05 eV from the Fermi level, so with 0.1 eV of smearing holes enter that band and hold the Fermi level there; the hole barrier uses HSE06's edge with its spin–orbit shift, which lies at −0.22 eV from that one"]}, "run_times": ["starting structure from the learned potential PET-MAD (86 atoms): 44 s on 16 vCPUs (AMD EPYC).", "r²SCAN+rVV10 relaxation in our DFT code (86 atoms): 398 s on 16 vCPUs (AMD EPYC).", "r²SCAN+rVV10 single point in our DFT code (86 atoms): 84 s on 60 vCPUs (AMD EPYC).", "r²SCAN+rVV10 single points on the whole and its two parts in our DFT code (86 atoms): 303 s on 16 vCPUs (Intel Xeon)."]}